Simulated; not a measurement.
{"formula": "Co5Zn2AlB2", "space_group": "P4/mbm", "property": "orbital make-up of the electronic states", "method": {"name": "r²SCAN, with Löwdin's projections of the states", "program": "our DFT code", "known_error": "In our tests on 61 crystals, our DFT code and VASP agreed within 0.05 eV on a centre and 1 point on a share nine times in ten, but another choice of orbitals often changes a share by 10 to 60% of itself, and typically moves a centre by 0.1 eV, or by 0.3 for an early metal's d and 0.7 for a metal's p."}, "notes": ["Our DFT code projects the states on free atoms' orbitals, made orthogonal by Löwdin's method, and our own script averages over energy, so counts and shares are approximate.", "A shell's centre is the mean energy of the middle 80% of its filled states, over all its element's atoms, and its marks are the means around their 10% and 90% points. Its count includes its share of the bonds, so a formally empty shell has one too.", "In our tests against measurement (in arXiv:1505.05245 and arXiv:2007.11150), r²SCAN put the d states of Zn and Cd 1.6 to 3.2 eV too high.", "Energies are from the Fermi level, and states are counted down to −12 eV, or −17 for Zn 3d, Al 3p and B 2p. A shell may have gaps between its marks, so its centre is a mean and needn't be a level. Weight in a distant band can pull a mark far out, and the centre too.", "Densities of states are of both spins, and are converged to about 5%, except beside narrow peaks and in dips. Those at the Fermi level are averaged over about 0.1 eV, so beside a steep edge they take in its tail.", "The rest of the states lies in shells that aren't named, such as most elements' outer s, or in no orbital, as between the atoms. Most metals' empty p shells aren't projected on, so their neighbours' counts and shares take in part of that weight.", "The remaining notes are on the crystal's structure and ground state.", "r²SCAN puts the magnetic metals Cr, Fe and Co too low in energy beside many of their compounds, so one that has been made can seem unstable, most of all where that element is among its competing phases."], "structure": {"cell": {"a": 8.643, "c": 2.697}, "sites": [["Co", "2c", 0, 0.5, 0.5], ["Co", "8j", 0.0688, 0.2189, 0.5], ["Zn", "4g", 0.1778, 0.6778, 0], ["Al", "2a", 0, 0, 0], ["B", "4g", 0.376, 0.876, 0]], "relaxed_in": "r²SCAN", "starting_structure": "a calculated one from the Alexandria database"}, "values": {"filled_shells": {"Co 3d": {"electrons_per_atom": 8.0, "centre_eV": -1.78, "lower_mark_eV": -4.4, "upper_mark_eV": -0.5}, "Zn 3d": {"electrons_per_atom": 10.0, "centre_eV": -7.19, "lower_mark_eV": -7.7, "upper_mark_eV": -6.4}, "Al 3p": {"electrons_per_atom": 2.6, "centre_eV": -3.92, "lower_mark_eV": -7.8, "upper_mark_eV": -1.4}, "B 2p": {"electrons_per_atom": 2.7, "centre_eV": -4.71, "lower_mark_eV": -7.9, "upper_mark_eV": -2.0}}, "states_at_the_fermi_level_per_eV_per_atom": 0.38, "mean_states_per_eV_per_atom_in_ranges_from_the_fermi_level": {"−1.5 to 0 eV": 1.4, "−0.3 to 0 eV": 0.47, "0 to 0.3 eV": 0.32, "0 to 1.5 eV": 0.4}, "shares_at_the_fermi_level_percent": {"Co 3d": 76, "B 2p": 8, "Al 3p": 4, "Zn 3d": 1, "the rest": 11}, "states_at_the_fermi_level_per_eV_per_atom_of_its_element": {"Co 3d": 0.59, "Zn 3d": 0.015, "Al 3p": 0.17, "B 2p": 0.14}}, "ground_state": {"method": "r²SCAN", "program": "our DFT code", "energy_above_hull_meV_per_atom": 104, "magnetic_order": "none"}, "notes_on_the_results": {"notes": ["Within 1.5 eV of the Fermi level the density of states, per eV and atom and averaged over about 0.1 eV, is highest (1.96) at −0.95 eV. It stays above half of that from −1.53 to −0.33 eV, which reaches beyond those 1.5 eV. Within 1.5 eV of the Fermi level it is lowest (0.24) at +0.40 eV."]}, "run_times": {"this_property": ["Our DFT code, r²SCAN single point with density of states (20 atoms, 208 k-points, 1,536-point k-mesh for the density of states): 80 s on 16 vCPUs (Intel Xeon)."]}}